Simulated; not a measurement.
{"formula": "LiZnNbO4", "space_group": "P4_322", "property": "surface energy and band edges", "of": {"face": "(0 0 1)", "termination": "half a plane of Zn, with O at 0.91 Å beneath it as cut"}, "method": {"name": "r²SCAN on a slab, with HSE06 for the band edges that are marked so", "program": "dft", "known_error": "In our tests on ten faces, ionisation energies were on average 0.4 eV off in HSE06 and 0.8 in r²SCAN, and up to 1.1 and 1.7 too low (MgO), and seven faces' affinities 0.3 and 0.4 eV off on average, and up to 0.9 and 1.2; the surface energy is untested."}, "notes": ["The band edges are the crystal's own, and leave out the face's states in the gap.", "The cut leaves half of one plane on each side, and a face that ends in a whole plane can have very different values.", "The slab is bare and stoichiometric. A learned potential (PET-OMat) chose its cut and starting positions, from which r²SCAN relaxed it, with its middle held. A reconstruction may have been missed.", "The remaining notes are on the crystal's structure and ground state.", "In a wide-gap oxide of Ti, V, Nb, Ta, Mo or W, the gap in r²SCAN is typically 0 to 15% below the measured edge of absorption, by our tests."], "structure": {"cell": {"a": 6.075, "c": 8.356}, "sites": [["Li", "4a", 0, 0.2153, 0], ["Zn", "4c", 0.2589, 0.2589, 0.625], ["Nb", "4b", 0.5, 0.2128, 0], ["O", "8d", 0.0163, 0.2631, 0.2529], ["O", "8d", 0.2657, 0.4816, 0.0159]], "relaxed_in": "r²SCAN", "starting_structure": "a measured one from the Crystallography Open Database", "slab": {"atoms": 168, "thickness_A": 25.1, "surface_cell": {"a": 8.59, "b": 8.59, "gamma": 90.0}}}, "values": {"surface_energy_J_per_m2": 1.04, "ionisation_energy_eV": 7.22, "electron_affinity_eV": 3.79, "ionisation_energy_hse06_eV": 8.03, "electron_affinity_hse06_eV": 3.44, "gap_at_face_eV": 3.07, "filled_surface_states_above_valence_top_eV": 0.36, "tensile_surface_stress_averaged_over_directions_N_per_m": 0.8, "outer_atoms_move_out_from_slab_middle_A": {"Zn": -0.58}}, "ground_state": {"method": "r²SCAN", "program": "dft", "energy_above_hull_meV_per_atom": 0, "magnetic_order": "none"}, "notes_on_the_results": {"notes": ["The cut breaks 5.4 Li–O (2.14 Å), 5.4 Nb–O (1.99 Å) and 5.4 Zn–O (1.96 to 1.97 Å) bonds per nm², for the two new faces together."]}, "run_times": {"this_property": ["The learned potential PET-OMat, first guess at the structure, which DFT may not use (28 atoms): 8 s on 4 vCPUs (AMD EPYC).", "The learned potential PET-OMat, screening and relaxations of candidate slabs, 4 runs: from 3.5 min (at most 128 atoms, 1 face) to 13 min (at most 128 atoms, 10 faces) on 16 vCPUs (AMD EPYC), summing to 26 min.", "r²SCAN relaxation in a fixed cell, 6 runs (cell with vacuum): from 23 s (84 atoms, 4 k-points, 7 steps) to 2.2 min (168 atoms, 4 k-points, 7 steps) on 16 vCPUs, summing to 6.3 min.", "r²SCAN single point, 8 runs (cell with vacuum): from 12 s (84 atoms, 4 k-points) to 84 s (168 atoms, 9 k-points) on 16 vCPUs, summing to 6.1 min.", "r²SCAN single point, 4 runs: from 16 s (28 atoms, 48 k-points) to 28 s (56 atoms, 3×3×3 k-mesh) on 4 vCPUs (Intel Xeon), summing to 86 s.", "r²SCAN single point with band energies, 3 runs (bands at 16 k-points, cell with vacuum): from 49 s (84 atoms, 12 k-points) to 6.6 min (168 atoms, 9 k-points) on 16 vCPUs, summing to 11 min.", "r²SCAN single point with band energies, 2 runs (28 atoms, bands at 1 k-point): 17 s (32 k-points) and 20 s (3×3×3 k-mesh) on 4 vCPUs (Intel Xeon).", "HSE06 single point with band energies (28 atoms, 3×3×3 k-mesh, bands at 2 k-points): 24 s on 16 vCPUs (AMD EPYC).", "HSE06 single point, 3 runs (4 k-points, cell with vacuum): from 38 s (56 atoms) to 2.1 min (84 atoms) on 16 vCPUs, summing to 4.6 min.", "Together these used 15 vCPU-hours.", "These runs were for 3 cuts of its faces together."]}}